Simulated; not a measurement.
{"formula": "C9H4OF4", "space_group": "P1", "property": "electric field gradients and quadrupole couplings", "method": {"name": "r²SCAN+rVV10", "program": "dft", "known_error": "In our tests on 74 crystals, 83 quadrupole couplings of various elements lay typically 10% from the measured ones, and within 25% four times in five, though small ones can be far off."}, "notes": ["The gradients are for atoms at rest. Vzz is the tensor's principal value of largest size. A coupling is the size of eQVzz/h, for the isotope's tabulated quadrupole moment Q (Stone, IAEA, INDC(NDS)-0833, 2021). A site's number counts its element's sites in the structure's order.", "Our tests had no ²H. Where water or a CH₃, NH₃ or NH₄ group turns, a measured coupling is an average, and can be far smaller.", "The remaining notes are on the crystal's structure and ground state.", "In a crystal of molecules, the gap in r²SCAN+rVV10 was typically 35 to 45% narrower than by G₀W₀ in our tests."], "caution": "Some of these results are doubtful; see the notes after them.", "values": {"sites": {"C1": {"Vzz_1e21_V_per_m2": -2.17, "asymmetry": 0.81}, "C2": {"Vzz_1e21_V_per_m2": 5.38, "asymmetry": 0.06}, "C3": {"Vzz_1e21_V_per_m2": 3.92, "asymmetry": 0.65}, "C4": {"Vzz_1e21_V_per_m2": 4.23, "asymmetry": 0.46}, "C5": {"Vzz_1e21_V_per_m2": -0.7, "asymmetry": 0.12}, "C6": {"Vzz_1e21_V_per_m2": 3.98, "asymmetry": 0.64}, "C7": {"Vzz_1e21_V_per_m2": -1.8, "asymmetry": 0.15}, "C8": {"Vzz_1e21_V_per_m2": -2.8, "asymmetry": 0.12}, "C9": {"Vzz_1e21_V_per_m2": 4.34, "asymmetry": 0.42}, "H1": {"Vzz_1e21_V_per_m2": 2.76, "asymmetry": 0.1, "isotope": "2H", "quadrupole_coupling_size_MHz": 0.191, "highest_NQR_line_MHz": 0.148}, "H2": {"Vzz_1e21_V_per_m2": 3.12, "asymmetry": 0.02, "isotope": "2H", "quadrupole_coupling_size_MHz": 0.215, "highest_NQR_line_MHz": 0.163}, "H3": {"Vzz_1e21_V_per_m2": 2.75, "asymmetry": 0.1, "isotope": "2H", "quadrupole_coupling_size_MHz": 0.19, "highest_NQR_line_MHz": 0.147}, "H4": {"Vzz_1e21_V_per_m2": 2.7, "asymmetry": 0.09, "isotope": "2H", "quadrupole_coupling_size_MHz": 0.187, "highest_NQR_line_MHz": 0.144}, "O": {"Vzz_1e21_V_per_m2": -18.7, "asymmetry": 0.98, "isotope": "17O", "quadrupole_coupling_size_MHz": 11.5, "highest_NQR_line_MHz": 3.06}, "F1": {"Vzz_1e21_V_per_m2": 28.9, "asymmetry": 0.14}, "F2": {"Vzz_1e21_V_per_m2": 28.6, "asymmetry": 0.17}, "F3": {"Vzz_1e21_V_per_m2": 28.8, "asymmetry": 0.13}, "F4": {"Vzz_1e21_V_per_m2": 28.7, "asymmetry": 0.16}}}, "structure": {"cell": {"a": 3.805, "b": 6.165, "c": 8.164, "alpha": 104.58, "beta": 91.89, "gamma": 91.63}, "sites": [["C", "1a", 0, 0, 0], ["C", "1a", 0.0043, 0.955, 0.7022], ["C", "1a", 0.0075, 0.339, 0.2278], ["C", "1a", 0.1918, 0.8995, 0.1078], ["C", "1a", 0.2, 0.2396, 0.3367], ["C", "1a", 0.2857, 0.0157, 0.2721], ["C", "1a", 0.3152, 0.3607, 0.501], ["C", "1a", 0.4237, 0.4636, 0.6399], ["C", "1a", 0.91, 0.2226, 0.0639], ["H", "1a", 0.2893, 0.9812, 0.7106], ["H", "1a", 0.5225, 0.5581, 0.7615], ["H", "1a", 0.9266, 0.8214, 0.5911], ["H", "1a", 0.8777, 0.1099, 0.6978], ["O", "1a", 0.8927, 0.8748, 0.8452], ["F", "1a", 0.2936, 0.6897, 0.0495], ["F", "1a", 0.4729, 0.9135, 0.3693], ["F", "1a", 0.7155, 0.3226, 0.9669], ["F", "1a", 0.9071, 0.5489, 0.2838]], "relaxed_in": "r²SCAN+rVV10", "starting_structure": "a measured one from the Crystallography Open Database"}, "ground_state": {"method": "r²SCAN+rVV10", "program": "dft", "energy_above_hull_meV_per_atom": 479, "magnetic_order": "none"}, "notes_on_the_results": {"notes": ["By Löwdin's projections, O's p orbital along the axis of Vzz holds 1.87 electrons, and the two across it 1.43 each on average. These counts move charge from anions to cations, so they compare only between sites with like neighbours, and to about 0.03 electron. In our tests such counts followed large changes of a gradient, but not always those of about 10%.", "Where the asymmetry is near 1, Vzz's sign and axis say little.", "The remaining notes are on the crystal's structure and ground state.", "Its volume ends 7% smaller than in the measured structure from which it began. The calculation leaves out thermal and zero-point expansion."]}, "run_times": {"this_property": ["r²SCAN+rVV10 single point with electric field gradients (18 atoms, 216 k-points): 12 s on 16 vCPUs (AMD EPYC).", "r²SCAN+rVV10 single point (18 atoms, 216 k-points): 17 s on 16 vCPUs (Intel Xeon).", "Together these used 7.7 vCPU-minutes."]}}